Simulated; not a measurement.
{"step": "Al–Sn + H₂O → Al–OH + H–Sn", "site": "one of the stack's own Al–Sn bonds", "place": "0.7 Å into the SnO from interface 1, SnO(001) under amorphous Al₂O₃", "stack": "amorphous Al₂O₃ on SnO(001)", "series": ["the reactions of one bond (at Sn42–Al124, one of the stack's own Al–Sn bonds) in a stack of amorphous Al₂O₃ on SnO(001), by the reagent"], "model": "The clean cell has 221 atoms and is 10.7 × 10.7 Å in the plane. It repeats 15 Å of SnO and 13 Å of amorphous Al₂O₃, with no vacuum. The periodic stack has 15 Å of SnO(001), at its own lattice, and 13 Å of amorphous Al₂O₃, with two abrupt interfaces and no hydrogen. The glass was melted and quenched between the crystal's faces, with springs to keep the crystal whole, on the learned potential NEP89, and then annealed on the learned potential PET-MAD, while a restraint kept the layers from polarising along the normal. This one was chosen from 8 that r²SCAN+rVV10 relaxed, by their energies, gaps, built-in fields and odd coordinations. r²SCAN+rVV10 aged it by keeping whichever of 350 local disturbances lowered it, and relaxed its atoms and its period. Every Sn keeps its four O neighbours, and the outer ones' lone pairs face the glass. Three of those bond to Al, at 2.65 to 2.96 Å, and no other bond crosses. The disorder of so small a cell leaves a built-in field of about 0.2 V/nm in the SnO, in r²SCAN+rVV10. It is one model of many possible local structures.", "method": "Plane-wave PAW DFT in our DFT code, with waves that fade out about a cutoff of 510 eV and end at 561, the one k-point (¼, ¼, ¼) and 0.01 eV of Gaussian smearing. A model of springs sketched routes for this step, with its possible partners and the sides from which they meet. A learned potential followed those, and proposed 2 routes. The meta-GGA r²SCAN took a single point at each one's top, and relaxed the ends of each, with all atoms free in a fixed lattice. It ran a climbing-image nudged elastic band of five inner images on 1 of them. The values in the screened hybrid HSE06, the double range-separated hybrid HISS and the GGA RPBE are single points on r²SCAN's structures. In this stack r²SCAN has rVV10 and HSE06 has D3(BJ), and the others have no dispersion. The periodic images of each stage's fitted dipole are removed by this study's own model of layered dielectrics. Every functional's start, top and end were solved with a search for lower electronic states. This is one step at one site of one model, and another mechanism can be lower. The energies have no vibrations, tunnelling or temperature.", "known_errors": "Against 10 measured activation energies of H₂'s reaction with dangling bonds and of the H's loss, with zero-point terms, HSE06 was 0.35 eV off on average (16% of their size). That missed our marks, but beat predicting no change between like cases. The others' mean misses were: HISS 0.36 eV (17%), r²SCAN 0.39 eV (18%). At the Si and Ge of a channel, its barriers counted from H₂ in the gas were on average 0.33 eV too low (21%), and its energies to free an H atom 0.48 eV too high (18%). Some of the measured barriers count from H₂ dissolved in the oxide, which could move that first error by 0.1 eV (6%) either way. Those are all in Si, SiGe, SiC or SiO₂, and no other material's, passivant's or step's energy was checked. In 162 cases drawn at random, a wider search from another seed found a top over 0.1 eV lower in r²SCAN for 11, by up to 1.05 eV (65% of its barrier). In 124 cases, VASP's r²SCAN barrier on the same structures differed by 0.01 eV on average (0.9%).", "notes": ["In r²SCAN the program warned that an end may lie above its minimum, which would make the barrier from it too low.", "HSE06 gave no path of its own. Its end relaxed to quite another structure. The hybrids' values are single points on r²SCAN's path.", "In r²SCAN another route's start, with the reactants placed otherwise, lies 0.72 eV under this one's, so the barrier from there is that much higher."], "conventions": "The reaction energy is the end's less the start's. Each is this route's own local minimum, with the reactants or the products side by side, and their lowest form can lie well under it. Atoms keep their numbers in the clean stack, but for added ones and the site's own H, which follow those, and z runs across the layers. Each near atom is given in one periodic image, so a bond may cross the cell's edge. An IAO charge is an atom's charge in our DFT code's intrinsic atomic orbitals.", "bonds_in_r²SCAN": {"broken": ["Sn42–Al124", "O222–H224"], "formed": ["Sn42–O222", "Sn42–H224", "Al124–O222"]}, "barrier_eV": {"HSE06": 1.93, "HISS": 2.15, "r²SCAN": 1.99, "RPBE": 2.58}, "reverse_barrier_eV": {"HSE06": 1.42, "HISS": 1.62, "r²SCAN": 1.51, "RPBE": 1.64}, "reaction_energy_eV": {"HSE06": 0.51, "HISS": 0.53, "r²SCAN": 0.48, "RPBE": 0.94}, "eV over the neutral site alone and H₂O in the gas": {"start": {"HSE06": -0.49, "HISS": -0.18, "r²SCAN": -0.56, "RPBE": 0.28}, "top": {"HSE06": 1.44, "HISS": 1.97, "r²SCAN": 1.44, "RPBE": 2.86}, "end": {"HSE06": 0.02, "HISS": 0.35, "r²SCAN": -0.07, "RPBE": 1.22}}, "agreement_of_the_functionals": {"spread_of_the_barrier": "0.65 eV, or 34% of HSE06's barrier", "all_give_the_reaction_energy_one_sign": true}, "paths": {"r²SCAN": {"distance_along_it_angstrom": [0.0, 2.59, 5.53, 7.69, 11.8, 15.29, 19.29], "uncorrected_energy_eV": [0.0, 0.07, 0.01, 0.0, 0.32, 1.98, 0.49], "lengths_angstrom": {"Sn42–Al124": [2.65, 2.67, 2.66, 2.66, 2.7, 3.51, 3.06], "Sn42–O222": [3.41, 4.79, 3.46, 3.43, 3.06, 2.81, 2.13], "Sn42–H224": [3.76, 3.87, 3.64, 4.2, 3.53, 1.78, 1.77], "Al124–O222": [3.55, 4.21, 3.62, 3.59, 3.05, 1.83, 1.83], "O222–H224": [0.97, 0.96, 0.97, 0.97, 0.97, 1.38, 2.28]}}}, "hydrogen's_vibrations_in_r²SCAN": {"moving_atoms_with_all_others_held": ["H224"], "harmonic_modes_per_cm": {"start": [365, 1168, 3581], "top": ["905i", 957, 1439], "end": [619, 1109, 1750]}, "zero_point_energy_to_add_eV": {"barrier": {"H": -0.168, "D": -0.119}, "reverse_barrier": {"H": -0.067, "D": -0.047}, "reaction_energy": {"H": -0.101, "D": -0.072}}}, "rates": {"about": "Estimates as (kT/h) exp(−barrier/kT), with any zero-point term above, and with no entropy or tunnelling. They are for atoms that already lie as at that end, so the supply of a reactant isn't in them. A barrier under 0.15 eV has none, nor has a path with no top between its ends, or an end that is held or that lies over a dip. The isotope ratio is from the harmonic partition functions of the modes above. An error of 0.1 eV is a factor of 18 at 125 °C, and of 6 at 400 °C.", "forward at 125 °C": {"log10_per_second": {"HSE06": -9.4, "HISS": -12.2, "r²SCAN": -10.1, "RPBE": -17.6}, "spread_in_decades": 8.2, "rate_over_that_with_D_for_every_moving_H": 4.9}, "forward at 400 °C": {"log10_per_second": {"HSE06": 0.0, "HISS": -1.7, "r²SCAN": -0.5, "RPBE": -4.9}, "spread_in_decades": 4.9, "rate_over_that_with_D_for_every_moving_H": 2.7}, "reverse at 125 °C": {"log10_per_second": {"HSE06": -4.2, "HISS": -6.7, "r²SCAN": -5.3, "RPBE": -7.0}, "spread_in_decades": 2.8, "rate_over_that_with_D_for_every_moving_H": 1.9}, "reverse at 400 °C": {"log10_per_second": {"HSE06": 3.0, "HISS": 1.5, "r²SCAN": 2.3, "RPBE": 1.4}, "spread_in_decades": 1.6, "rate_over_that_with_D_for_every_moving_H": 1.6}}, "electrons_in_HSE06": {"gap of SnO, eV": 0.24, "start": {"iao_charges": {"O222": -0.74, "H223": 0.39, "H224": 0.39, "Sn42": 1.16, "Al124": 1.03}}, "top": {"iao_charges": {"O222": -0.8, "H223": 0.4, "H224": 0.11, "Sn42": 1.19, "Al124": 1.32}}, "end": {"iao_charges": {"O222": -0.81, "H223": 0.39, "H224": -0.19, "Sn42": 1.55, "Al124": 1.26}}}, "ends_in_r²SCAN": {"start": [{"atom": "O222", "bonds_angstrom": {"H223": 0.969, "H224": 0.969}, "bond_angles_degrees": [103.7]}, {"atom": "H223", "bonds_angstrom": {"O222": 0.969}}, {"atom": "H224", "bonds_angstrom": {"O222": 0.969}}, {"atom": "Sn42", "bonds_angstrom": {"O94": 2.076, "O82": 2.085, "O71": 2.125, "O81": 2.177, "Al124": 2.649}}, {"atom": "Al124", "bonds_angstrom": {"O199": 1.865, "O166": 1.865, "O215": 1.898, "O217": 1.973, "Sn42": 2.649}}], "end": [{"atom": "O222", "bonds_angstrom": {"H223": 0.965, "Al124": 1.834, "Sn42": 2.128}, "bond_angles_degrees": [100.9, 115.5, 133.5]}, {"atom": "H223", "bonds_angstrom": {"O222": 0.965}}, {"atom": "H224", "bonds_angstrom": {"Sn42": 1.768}}, {"atom": "Sn42", "bonds_angstrom": {"H224": 1.768, "O94": 2.043, "O71": 2.061, "O82": 2.078, "O81": 2.111, "O222": 2.128}}, {"atom": "Al124", "bonds_angstrom": {"O222": 1.834, "O215": 1.893, "O166": 1.893, "O199": 1.925, "O217": 1.992}}]}, "near_atoms_in_r²SCAN_angstrom": {"start": {"H224": [-2.4, 0.1, 1.54], "O222": [-2.65, -0.48, 0.81], "Sn42": [0.15, -0.65, -1.12], "H223": [-2.66, -1.36, 1.22], "Al124": [0.75, -1.33, 1.37], "O215": [1.19, 0.35, 2.15], "O71": [-1.27, 0.71, -1.91], "O94": [-1.11, -1.95, -2.14], "O199": [2.59, -1.59, 1.54], "Sn45": [-2.65, 2.1, -0.83], "O82": [1.37, 0.69, -2.15], "Al114": [0.23, 1.45, 3.12], "O81": [1.59, -1.99, -2.07], "O166": [-0.7, -1.8, 2.44], "Al136": [2.97, -0.13, 2.43], "O217": [0.83, -3.28, 1.12], "Sn43": [-2.43, -3.34, -0.89], "O201": [-1.34, 0.68, 3.4], "Sn48": [2.69, 2.05, -0.88], "Sn35": [0.02, 2.09, -3.23], "Sn47": [2.99, -3.4, -1.02], "Al138": [-1.26, -1.0, 3.91], "Al134": [2.47, -3.32, 2.01], "Al143": [-0.09, -3.47, 2.61], "Sn33": [0.24, -3.35, -3.26], "Sn40": [2.89, -0.64, -3.24], "Sn46": [-5.25, -0.7, -0.79], "Al145": [-2.31, 2.4, 3.67], "O219": [1.39, -3.14, 3.55], "O216": [-3.98, 1.57, 3.46], "O188": [-2.87, -1.18, 4.42]}, "top, those over 0.1 Å from the start": {"H224": [0.0, 0.0, 0.0], "O222": [-0.97, -0.81, 0.57], "Sn42": [0.66, -0.22, -1.65], "H223": [-1.69, -0.55, 1.17], "Al124": [0.36, -1.54, 1.59], "O215": [0.92, 0.13, 2.33], "O71": [-0.81, 1.04, -2.51], "O94": [-0.7, -1.66, -2.36], "O199": [2.25, -1.79, 1.65], "Sn45": [-2.2, 2.27, -1.21], "O82": [1.9, 1.11, -2.61], "Al114": [-0.02, 1.22, 3.29], "O81": [2.0, -1.59, -2.41], "O166": [-0.98, -2.1, 2.75], "Al136": [2.69, -0.35, 2.54], "O217": [0.53, -3.46, 1.28], "Sn43": [-2.15, -3.09, -1.11], "O201": [-1.57, 0.44, 3.62], "Sn48": [3.08, 2.35, -1.18], "Sn35": [0.42, 2.51, -3.61], "Sn47": [3.22, -3.04, -1.17], "Al138": [-1.51, -1.23, 4.15], "Al134": [2.16, -3.5, 2.15], "Al143": [-0.34, -3.72, 2.81], "Sn33": [0.48, -3.08, -3.52], "Sn40": [3.4, -0.35, -3.54], "Sn46": [-4.78, -0.42, -1.1], "Al145": [-2.56, 2.15, 3.81], "O219": [1.17, -3.39, 3.72], "O216": [-4.22, 1.35, 3.57], "O188": [-3.13, -1.4, 4.65]}, "end, those over 0.1 Å from the start": {"H224": [1.54, -0.62, -0.18], "O222": [-0.68, -0.69, 0.32], "Sn42": [0.39, -0.56, -1.51], "H223": [-1.58, -0.95, 0.55], "Al124": [0.63, -1.32, 1.44], "O215": [1.13, 0.32, 2.24], "O71": [-1.02, 0.78, -2.19], "O94": [-0.92, -1.92, -2.29], "O199": [2.51, -1.66, 1.69], "Sn45": [-2.48, 2.11, -1.01], "O82": [1.62, 0.84, -2.43], "Al114": [0.16, 1.4, 3.2], "O81": [1.74, -1.9, -2.43], "O166": [-0.77, -1.87, 2.6], "Al136": [2.89, -0.18, 2.52], "O217": [0.74, -3.29, 1.19], "Sn43": [-2.36, -3.29, -1.04], "O201": [-1.4, 0.63, 3.56], "Sn48": [2.83, 2.13, -1.02], "Sn35": [0.17, 2.24, -3.43], "Sn47": [3.01, -3.25, -1.12], "Al138": [-1.34, -1.05, 4.02], "Al134": [2.35, -3.36, 2.12], "Al143": [-0.18, -3.52, 2.69], "Sn33": [0.29, -3.34, -3.46], "Sn40": [3.14, -0.53, -3.44], "Sn46": [-5.04, -0.6, -0.98], "Al145": [-2.38, 2.31, 3.75], "O219": [1.31, -3.25, 3.66], "O216": [-4.06, 1.51, 3.53], "O188": [-2.96, -1.25, 4.53]}}, "run_times": ["r²SCAN relaxation in our DFT code (221 atoms): 80 s on 16 vCPUs (AMD EPYC).", "r²SCAN single point with a search for lower states in our DFT code, 4 runs (221 to 224 atoms): 106 to 460 s each on 16 vCPUs (AMD EPYC, Intel Xeon).", "sketches of the reaction's routes from a model of springs: 5 s on 2 vCPUs (AMD EPYC).", "searches for saddles and their ends with a learned potential, and not DFT (224 atoms): 84 s on one shared H100.", "r²SCAN single point in our DFT code, 2 runs (224 atoms): 55 to 73 s each on 16 vCPUs (AMD EPYC 9755, Intel Xeon).", "r²SCAN relaxation of a reaction's end in our DFT code, 4 runs (224 atoms): 227 to 898 s each on 16 vCPUs (Intel Xeon).", "r²SCAN elastic band in our DFT code (224 atoms): 2,847 s on 16 vCPUs (AMD EPYC).", "HSE06 relaxation in our DFT code (221 atoms): 338 s on 16 vCPUs (AMD EPYC).", "HSE06 single point with a search for lower states in our DFT code (221 atoms): 36 s on one H200.", "HSE06 relaxation of a reaction's end in our DFT code (224 atoms): 770 s on 16 vCPUs (Intel Xeon).", "HSE06 relaxation of a reaction's end in our DFT code (224 atoms): 41 s on one H100.", "HSE06 single point with a search for lower states in our DFT code, 4 runs (221 to 224 atoms): 783 to 2,312 s each on 32 vCPUs (AMD EPYC, Intel Xeon).", "HISS single point with a search for lower states in our DFT code, 4 runs (221 to 224 atoms): 595 to 901 s each on 32 vCPUs (AMD EPYC).", "RPBE single point with a search for lower states in our DFT code, 4 runs (221 to 224 atoms): 91 to 302 s each on 16 vCPUs (AMD EPYC, Intel Xeon).", "r²SCAN displacements of hydrogen in our DFT code, 3 runs (224 atoms): 256 to 527 s each on 16 vCPUs (Intel Xeon, Intel Xeon 6975P-C)."]}